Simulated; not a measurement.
{"formula": "Zr4Co4Si7", "space_group": "I4/mmm", "property": "orbital make-up of the electronic states", "method": {"name": "r²SCAN, with Löwdin's projections of the states", "program": "our DFT code", "known_error": "In our tests on 61 crystals, our DFT code and VASP agreed within 0.05 eV on a centre and 1 point on a share nine times in ten, but another choice of orbitals often changes a share by 10 to 60% of itself, and typically moves a centre by 0.1 eV, or by 0.3 for an early metal's d and 0.7 for a metal's p."}, "notes": ["Our DFT code projects the states on free atoms' orbitals, made orthogonal by Löwdin's method, and our own script averages over energy, so counts and shares are approximate.", "A shell's centre is the mean energy of the middle 80% of its filled states, over all its element's atoms, and its marks are the means around their 10% and 90% points. Its count includes its share of the bonds, so a formally empty shell has one too.", "Energies are from the Fermi level, and states are counted down to −12 eV, or −17 for Zr 4d and Si 3p. A shell may have gaps between its marks, so its centre is a mean and needn't be a level. Weight in a distant band can pull a mark far out, and the centre too.", "Densities of states are of both spins, and are converged to about 5%, except beside narrow peaks and in dips. Those at the Fermi level are averaged over about 0.1 eV, so beside a steep edge they take in its tail.", "The rest of the states lies in shells that aren't named, such as most elements' outer s, or in no orbital, as between the atoms. Most metals' empty p shells aren't projected on, so their neighbours' counts and shares take in part of that weight.", "The remaining notes are on the crystal's structure and ground state.", "r²SCAN puts the magnetic metals Cr, Fe and Co too low in energy beside many of their compounds, so one that has been made can seem unstable, most of all where that element is among its competing phases."], "values": {"filled_shells": {"Zr 4d": {"electrons_per_atom": 3.3, "centre_eV": -2.61, "lower_mark_eV": -6.8, "upper_mark_eV": -0.6}, "Co 3d": {"electrons_per_atom": 8.0, "centre_eV": -2.2, "lower_mark_eV": -4.4, "upper_mark_eV": -0.8}, "Si 3p": {"electrons_per_atom": 2.9, "centre_eV": -4.12, "lower_mark_eV": -8.3, "upper_mark_eV": -1.5}}, "states_at_the_fermi_level_per_eV_per_atom": 0.37, "mean_states_per_eV_per_atom_in_ranges_from_the_fermi_level": {"−1.5 to 0 eV": 0.72, "−0.3 to 0 eV": 0.34, "0 to 0.3 eV": 0.44, "0 to 1.5 eV": 0.45}, "shares_at_the_fermi_level_percent": {"Co 3d": 40, "Zr 4d": 38, "Si 3p": 15, "the rest": 7}, "states_at_the_fermi_level_per_eV_per_atom_of_its_element": {"Zr 4d": 0.52, "Co 3d": 0.55, "Si 3p": 0.12}}, "structure": {"cell": {"a": 12.879, "c": 5.041}, "sites": [["Zr", "8h", 0.3621, 0.3621, 0], ["Zr", "8i", 0.1976, 0, 0], ["Co", "16k", 0.1473, 0.6473, 0.25], ["Si", "4e", 0, 0, 0.249], ["Si", "8h", 0.2116, 0.2116, 0], ["Si", "8i", 0.4082, 0, 0], ["Si", "8j", 0.1952, 0.5, 0]], "relaxed_in": "r²SCAN", "starting_structure": "a calculated one from the Materials Project"}, "ground_state": {"method": "r²SCAN", "program": "our DFT code", "energy_above_hull_meV_per_atom": 10, "magnetic_order": "none"}, "notes_on_the_results": {"notes": ["Within 1.5 eV of the Fermi level the density of states, per eV and atom and averaged over about 0.1 eV, is highest (1.19) at −1.10 eV. Within 1.5 eV of the Fermi level it is lowest (0.33) at −0.10 eV."]}, "run_times": {"this_property": ["Our DFT code, r²SCAN single point with density of states (30 atoms, 8×8×8 k-mesh, 14×14×14 k-mesh for the density of states): 2.1 min on 16 vCPUs (AMD EPYC)."]}}